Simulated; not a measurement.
{"formula": "NaSrPt6B2", "space_group": "P6/mmm", "property": "plasma frequency and Fermi velocity", "method": {"name": "r²SCAN", "program": "The DFT code and BoltzTraP2 26.3.1", "known_error": "In our tests on 28 metals, its plasma frequencies missed the measured ones by 13% in the median and were mostly too high, most of all in the magnets Fe and FeSn, at 1.7 and 2.6 times the measured."}, "notes": ["BoltzTraP2 interpolated the bands from 133 irreducible k-points. The sums over the Fermi surface are at 300 K, without spin–orbit coupling. The plasma frequency is Drude's, unscreened. All electrons are taken to have one mean free path λ, which isn't calculated. Correlations that make electrons heavier are left out."], "values": {"plasma_frequency_eV": 5.33, "rms_fermi_velocity_1e5_m_per_s": 7.99, "resistivity_times_mean_free_path_1e-16_ohm_m2": 14.8, "lowest_plasma_frequency_eV": 4.37, "highest_plasma_frequency_eV": 6.86, "resistivity_times_mean_free_path_along_best_axis_1e-16_ohm_m2": 9.4, "resistivity_times_mean_free_path_along_worst_axis_1e-16_ohm_m2": 20.7}, "structure": {"cell": {"a": 5.614, "c": 5.627}, "sites": [["Na", "1a", 0, 0, 0], ["Sr", "1b", 0, 0, 0.5], ["Pt", "6i", 0.5, 0, 0.2411], ["B", "2d", "1/3", "2/3", 0.5]], "relaxed_in": "r²SCAN", "starting_structure": "a calculated one, made by putting other elements into a structure from the Materials Project or the Crystallography Open Database and relaxing it with the learned potential PET-OMat"}, "ground_state": {"method": "r²SCAN", "program": "dft", "energy_above_hull_meV_per_atom": 19, "magnetic_order": "none"}, "notes_on_the_results": {"notes": ["The plasma frequency is 4.37 eV in the ab plane and 6.86 along c, with a root mean square of 5.33. On their own k-mesh, these sums have 0.26 states per eV and atom at the Fermi level.", "The resistivity times λ is 20.7 × 10⁻¹⁶ Ω m² in the ab plane and 9.40 along c, with a harmonic mean of 14.8."]}, "run_times": {"this_property": ["r²SCAN single point with band energies (10 atoms, 7×7×7 k-mesh, bands at 60 k-points): 13 s on 4 vCPUs (Intel Xeon).", "r²SCAN single point with band energies, 2 runs (10 atoms, 7×7×7 k-mesh): 17 s (bands at 133 k-points) and 19 s (bands at 320 k-points) on 16 vCPUs (Intel Xeon).", "BoltzTraP2, band interpolation and Boltzmann transport, 2 runs (10 atoms, 8 bands): 14 s (60 irreducible k-points) and 16 s (133 irreducible k-points) on 4 vCPUs (AMD EPYC).", "Together these used 12 vCPU-minutes."]}}